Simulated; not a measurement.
{"series": "Scattering at the faces of Cu (fcc), with a thin quenched layer of Ti", "what_changes": "the face", "about": "These values are gathered from the members' own records, and the series may have further members that aren't given here. A pair of members is compared in the methods that have both. The methods disagree on it if two put it in opposite orders, each by more than any stated margin, and it's otherwise too close to tell if one is within that margin. Signs are counted likewise. A percentage is null where the mean size is within the margin. Agreement between methods doesn't show that they're right.", "quantities": [{"quantity": "drift_lost", "methods_and_checks": ["Plane-wave PAW DFT in the DFT code gave the probabilities with which the face reflects each Bloch state at the Fermi level of a half-infinite crystal into each other one. Boltzmann's equation then gave what that costs a current along the face, with the crystal's own band velocities and one mean free path for all states. Nothing is fitted. Structures were relaxed in r²SCAN (with rVV10 under a sheet), in cells about 1 nm wide, but for steps and ordered layers. A learned potential first relaxed any defects and roughness, and annealed or melted any cover that was laid at random, which may have ordered. All methods share those structures. Faces and their endings were chosen by their geometry, and not by their energies. drift_lost is 0 for a face that keeps every electron's velocity along it, and 1 for a diffuse one, and it passes 1 where electrons are turned back. One minus it is the specularity that gives a thick film the same resistivity under Fuchs' boundary condition on this crystal's own Fermi surface. That isn't the one that the free-electron formula would fit, nor the share that keeps its wavevector. The added resistivity times the thickness is for one such face on a film that is much thicker than the mean free path, and doesn't depend on that path. Both are means over the current's directions in the face, unless one is named. A point defect's cross-section is the rise in drift_lost over the flat bare face's, times the area for each defect. The atoms are frozen. Left out are roughness on scales beyond the cell, any conduction by surface states or by a covering layer itself, collisions while an electron lingers at the face, and a thin film's own quantised bands. This method missed its lab check. The main method differed from 14 measured rises in resistivity of thin single-crystal films, of 6 elemental metals, by a factor of 1.8 on average (all too low), with a guessed roughness or cover and the other face diffuse. In the one magnet it was over fourfold too low. It differed from 12 measured effects of covering or roughening a face by a factor of 2.0 on average, and on differences between one metal's covers did hardly better than predicting none. Nearly all of those measurements are from one laboratory. No compound has a firm check. Earlier calculations of scattering at faces missed too. For adsorbates in eight small cells, a cutoff of 570 eV, a thicker slab and a denser self-consistent mesh each moved drift_lost by at most 1.5%, four times the summed k-points by at most 3% (but one bare face's by 7%), and a deeper and finer relaxation by at most 6%. Cells 1.5 times as wide moved it by at most 3% for four rough faces and by +13% for an oxidised one, and raised four lone adsorbates' cross-sections by 0 to 23%. A smearing of 0.2 eV can itself change a face's reflections. Quantum wave packets, in tight-binding models fitted to DFT, were run on wide unrelaxed films 4 to 10 nm thick, with a lifetime of 15 fs. Their rise over the bulk's resistivity was the following multiple of this model's for the same finite film: 1.07 to 1.4 for rough Cu(111) and Cu(100), 1.4 to 1.6 for rough Rh(111), 1.6 to 2.4 for rough Mo(100), 0.8 to 0.9 for flat Cu(111), 1.2 to 1.3 for flat Rh(111), and 1.6 to 1.9 for flat Mo(100). On flat Cu(100) they gave a rise of 2 to 4%, where this model gives under 0.5%."], "members": [{"member": "Cu(111)", "note": "So thin a metal can crystallise as it cools, and its scattering then hangs on how its count of atoms fits the cell. Here each sample formed planes, of 12+11 atoms. Its two samples' drift_lost differs by 0.10. Its own record has a further doubt.", "r²SCAN": 0.751, "PBEsol": 0.783, "LAK": 0.743}, {"member": "Cu(100)"}]}, {"quantity": "one face's added resistivity times the film's thickness, in µΩ cm nm", "methods_and_checks": ["Plane-wave PAW DFT in the DFT code gave the probabilities with which the face reflects each Bloch state at the Fermi level of a half-infinite crystal into each other one. Boltzmann's equation then gave what that costs a current along the face, with the crystal's own band velocities and one mean free path for all states. Nothing is fitted. Structures were relaxed in r²SCAN (with rVV10 under a sheet), in cells about 1 nm wide, but for steps and ordered layers. A learned potential first relaxed any defects and roughness, and annealed or melted any cover that was laid at random, which may have ordered. All methods share those structures. Faces and their endings were chosen by their geometry, and not by their energies. drift_lost is 0 for a face that keeps every electron's velocity along it, and 1 for a diffuse one, and it passes 1 where electrons are turned back. One minus it is the specularity that gives a thick film the same resistivity under Fuchs' boundary condition on this crystal's own Fermi surface. That isn't the one that the free-electron formula would fit, nor the share that keeps its wavevector. The added resistivity times the thickness is for one such face on a film that is much thicker than the mean free path, and doesn't depend on that path. Both are means over the current's directions in the face, unless one is named. A point defect's cross-section is the rise in drift_lost over the flat bare face's, times the area for each defect. The atoms are frozen. Left out are roughness on scales beyond the cell, any conduction by surface states or by a covering layer itself, collisions while an electron lingers at the face, and a thin film's own quantised bands. This method missed its lab check. The main method differed from 14 measured rises in resistivity of thin single-crystal films, of 6 elemental metals, by a factor of 1.8 on average (all too low), with a guessed roughness or cover and the other face diffuse. In the one magnet it was over fourfold too low. It differed from 12 measured effects of covering or roughening a face by a factor of 2.0 on average, and on differences between one metal's covers did hardly better than predicting none. Nearly all of those measurements are from one laboratory. No compound has a firm check. Earlier calculations of scattering at faces missed too. For adsorbates in eight small cells, a cutoff of 570 eV, a thicker slab and a denser self-consistent mesh each moved drift_lost by at most 1.5%, four times the summed k-points by at most 3% (but one bare face's by 7%), and a deeper and finer relaxation by at most 6%. Cells 1.5 times as wide moved it by at most 3% for four rough faces and by +13% for an oxidised one, and raised four lone adsorbates' cross-sections by 0 to 23%. A smearing of 0.2 eV can itself change a face's reflections. Quantum wave packets, in tight-binding models fitted to DFT, were run on wide unrelaxed films 4 to 10 nm thick, with a lifetime of 15 fs. Their rise over the bulk's resistivity was the following multiple of this model's for the same finite film: 1.07 to 1.4 for rough Cu(111) and Cu(100), 1.4 to 1.6 for rough Rh(111), 1.6 to 2.4 for rough Mo(100), 0.8 to 0.9 for flat Cu(111), 1.2 to 1.3 for flat Rh(111), and 1.6 to 1.9 for flat Mo(100). On flat Cu(100) they gave a rise of 2 to 4%, where this model gives under 0.5%."], "members": [{"member": "Cu(111)", "note": "So thin a metal can crystallise as it cools, and its scattering then hangs on how its count of atoms fits the cell. Here each sample formed planes, of 12+11 atoms. Its two samples' drift_lost differs by 0.10. Its own record has a further doubt.", "r²SCAN": 8.75, "PBEsol": 9.05, "LAK": 8.72}, {"member": "Cu(100)"}]}]}